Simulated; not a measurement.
{"formula": "Cu5MnBr12", "space_group": "C2/m", "property": "relaxed structure and formation energy", "method": {"name": "r²SCAN+U+rVV10 (U = 3 eV on Cu and 1.7 eV on Mn)", "program": "dft", "known_error": "On oxides, oxysalts and halides of mono- and divalent Cu in our tests, each left out of the fit of its elements' energies, it missed measured formation enthalpies by 0.02 eV per atom on average. Its competing phases and elements may have used any of our builds. Put on one zero, their energies agreed within 0.13 meV per atom in nine of ten, but about one magnetic run in fifty ended in another state."}, "notes": ["A learned potential took the relaxation's first steps, and DFT finished it. No distortion of lower symmetry was looked for, except any that an order of spins or orbitals brings, so the crystal may be unstable against one.", "The hull is built from a list of measured and predicted phases of these elements, in the same method. Most of those were relaxed by a learned potential and then loosely by DFT, which in a few left the potential's cell as it was.", "The energies of the metals with a U, and of O₂, F₂ and Cl₂, each have a shift that is fitted to measured formation enthalpies.", "A label such as Cu1 counts that element's sites, in the structure's order.", "The formation energy is relative to Cu's fitted energy, Mn's fitted energy and solid Br₂.", "Our list of phases has no other structure of this formula, so none was compared.", "In our tests on five chlorides and bromides, the gap in r²SCAN with a U was up to 1.5 eV too narrow.", "r²SCAN+U+rVV10 can choose the wrong magnetic order, or give one to a crystal that really has none.", "Where Cu is beyond divalent, the gap and the moments can be false: r²SCAN with a U gave both to LaCuO₃, whose films are paramagnetic metals (Wang et al., arXiv:2504.07369, 2025)."], "caution": "Some of these results are doubtful; see the notes after them.", "structure": {"cell": {"a": 6.972, "b": 10.6, "c": 12.586, "beta": 102.92}, "sites": [["Cu", "2a", 0, 0, 0], ["Cu", "4g", 0, 0.3327, 0], ["Cu", "4h", 0, 0.1688, 0.5], ["Mn", "2d", 0, 0.5, 0.5], ["Br", "4i", 0.0927, 0, 0.3871], ["Br", "4i", 0.3359, 0, 0.8801], ["Br", "8j", 0.0811, 0.3235, 0.3746], ["Br", "8j", 0.1662, 0.1667, 0.1186]], "relaxed_in": "r²SCAN+U+rVV10 (U = 3 eV on Cu and 1.7 eV on Mn)", "before_relaxation": {"source": "a calculated one from the Alexandria database", "space_group": "C2/m", "cell": {"a": 7.561, "b": 10.565, "c": 13.48, "beta": 90.46}, "sites": [["Cu", "2a", 0, 0, 0], ["Cu", "4g", 0, 0.3328, 0], ["Cu", "4h", 0, 0.1661, 0.5], ["Mn", "2d", 0, 0.5, 0.5], ["Br", "4i", 0.1463, 0, 0.4015], ["Br", "4i", 0.3968, 0, 0.8896], ["Br", "8j", 0.101, 0.3347, 0.3852], ["Br", "8j", 0.1038, 0.1665, 0.1106]]}}, "values": {"formation_energy_eV_per_atom": -0.573, "energy_above_hull_meV_per_atom": 13, "band_gap_eV": 0.54, "density_g_per_cm3": 4.88, "volume_Å3_per_atom": 25.19, "magnetic_order": "antiferromagnetic", "kind_of_order_is_decided_in_this_method": true, "net_moment_μB_per_formula_unit": 0.0, "dimensions_of_bonding": 2, "is_polar": false, "nearest_neighbours_Å": {"Cu–Br": 2.43, "Mn–Br": 2.59}, "neighbours": {"Cu1, Cu2 and Cu3": "6 Br (4 at 2.43 to 2.46 and 2 at 2.99 to 3.06 Å) [CuBr₆ octahedron, uneven bonds, angles 87 to 95°]", "Mn": "6 Br (4 at 2.59 and 2 at 2.88 Å) [MnBr₆ octahedron, uneven bonds]", "Br1": "2 Cu at 2.46 Å (93° apart) and 1 Mn at 2.88 Å", "Br2 and Br4": "3 Cu (2 at 2.43 to 2.44 and 1 at 3.03 to 3.06 Å, the nearest two 93° apart)", "Br3": "2 Cu at 2.43 and 2.99 Å and 1 Mn at 2.59 Å"}, "shortest_distances_of_other_pairs_Å": {"Cu–Mn": 3.51, "Cu–Cu": 3.53}, "lowest_mixture_of_other_formulas": [{"formula": "CuBr2", "space_group": "C2/m", "share_of_atoms": 0.833, "formation_energy_eV_per_atom": -0.451, "structure_is_from": "the Materials Project"}, {"formula": "MnBr2", "space_group": "P-3m1", "share_of_atoms": 0.167, "formation_energy_eV_per_atom": -1.259, "structure_is_from": "the Materials Project"}], "energy_above_that_mixture_meV_per_atom": 13}, "notes_on_the_results": {"notes": ["The crystal's relaxation moved far from the starting structure.", "Through their 6 Br, Cu1 and Cu2 each share edges with 6 Cu. Through its 6 Br, Cu3 shares edges with 3 Cu and 3 Mn. Through its 6 Br, Mn shares edges with 6 Cu.", "The strongest bonds, judged by their lengths, form layers, and the shortest contact between those is Br–Br at 3.79 Å.", "In its magnetic order, a distortion strains the crystal by up to 0.3%, which is averaged out in the structure that is given.", "Occupations of the d shells' natural orbitals, out of 1 for each spin, with U = 3 eV on Cu and 1.7 eV on Mn: Cu1, majority 1.00 × 3, 0.99 × 2 and minority 1.00 × 3, 0.99, 0.58; Cu2, majority 1.00 × 3, 0.99 × 2 and minority 1.00 × 3, 0.99, 0.56; Cu3, majority 1.00 × 3, 0.99 × 2 and minority 1.00 × 3, 0.99, 0.57; Mn, majority 1.00 × 3, 0.99, 0.98 and minority 0.14, 0.08, 0.03, 0.02 × 2.", "The electrons with a U may settle in several states, and this is the lowest that a search found in this cell.", "Whether the band gap is direct is left open, since the calculated cell, of 36 atoms, is nearly 6 copies of a smaller one, whose bands it folds together."]}, "run_times": {"relaxation_and_ground_state": ["The learned potential PET-OMat, first guess at the structure, which DFT may not use (18 atoms): 9 s on 4 vCPUs (Intel Xeon).", "r²SCAN+U+rVV10 single point, 29 runs (spin-polarised): from 9 s (18 atoms, 32 k-points, light settings) to 55 s (36 atoms, 16 k-points, light settings) on 16 vCPUs, summing to 11 min.", "r²SCAN+U+rVV10 search for the lowest filling of the orbitals (18 atoms, 9 k-points, spin-polarised, light settings): 77 s on 4 vCPUs (AMD EPYC).", "r²SCAN+U+rVV10 search for the lowest filling of the orbitals (36 atoms, 4 k-points, spin-polarised, light settings): 22 s on 16 vCPUs (Intel Xeon).", "r²SCAN+U+rVV10 relaxation, 5 runs (spin-polarised): from 28 s (18 atoms, 45 k-points, 2 steps) to 98 s (18 atoms, 96 k-points, 9 steps) on 16 vCPUs (Intel Xeon), summing to 5.1 min.", "r²SCAN+U+rVV10 single point with band energies, 2 runs (36 atoms, 54 k-points, spin-polarised): 94 s (bands at 45 k-points) and 4.5 min (bands at 125 k-points) on 16 vCPUs (Intel Xeon).", "Together these used 6.2 vCPU-hours."]}}